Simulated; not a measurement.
{"formula": "PdCuZn2", "space_group": "Fm-3m", "property": "orbital make-up of the electronic states", "method": {"name": "r²SCAN, with Löwdin's projections of the states", "program": "our DFT code", "known_error": "In our tests on 61 crystals, our DFT code and VASP agreed within 0.05 eV on a centre and 1 point on a share nine times in ten, but another choice of orbitals often changes a share by 10 to 60% of itself, and typically moves a centre by 0.1 eV, or by 0.3 for an early metal's d and 0.7 for a metal's p."}, "notes": ["Our DFT code projects the states on free atoms' orbitals, made orthogonal by Löwdin's method, and our own script averages over energy, so counts and shares are approximate.", "A shell's centre is the mean energy of the middle 80% of its filled states, over all its element's atoms, and its marks are the means around their 10% and 90% points. Its count includes its share of the bonds, so a formally empty shell has one too.", "In our tests against measurement (in arXiv:1505.05245 and arXiv:2007.11150), r²SCAN put the d states of Zn and Cd 1.6 to 3.2 eV too high.", "Energies are from the Fermi level, and states are counted down to −12 eV, or −17 for Zn 3d. A shell may have gaps between its marks, so its centre is a mean and needn't be a level. Weight in a distant band can pull a mark far out, and the centre too.", "Densities of states are of both spins, and are converged to about 5%, except beside narrow peaks and in dips. Those at the Fermi level are averaged over about 0.1 eV, so beside a steep edge they take in its tail."], "caution": "Some of these results are doubtful; see the notes after them.", "structure": {"cell": {"a": 5.97}, "sites": [["Pd", "4a", 0, 0, 0], ["Cu", "4b", 0.5, 0.5, 0.5], ["Zn", "8c", 0.25, 0.25, 0.25]], "relaxed_in": "r²SCAN", "starting_structure": "a calculated one from the Open Quantum Materials Database"}, "values": {"filled_shells": {"Pd 4d": {"electrons_per_atom": 9.6, "centre_eV": -3.49, "lower_mark_eV": -5.8, "upper_mark_eV": -2.1}, "Cu 3d": {"electrons_per_atom": 9.8, "centre_eV": -3.18, "lower_mark_eV": -4.3, "upper_mark_eV": -2.5}, "Zn 3d": {"electrons_per_atom": 10.0, "centre_eV": -7.59, "lower_mark_eV": -8.0, "upper_mark_eV": -6.8}}, "states_at_the_fermi_level_per_eV_per_atom": 0.3, "mean_states_per_eV_per_atom_in_ranges_from_the_fermi_level": {"−1.5 to 0 eV": 0.32, "−0.3 to 0 eV": 0.31, "0 to 0.3 eV": 0.28, "0 to 1.5 eV": 0.25}, "shares_at_the_fermi_level_percent": {"Pd 4d": 16, "Cu 3d": 7, "Zn 3d": 1, "the rest": 76}, "states_at_the_fermi_level_per_eV_per_atom_of_its_element": {"Pd 4d": 0.18, "Cu 3d": 0.082, "Zn 3d": 0.008}}, "ground_state": {"method": "r²SCAN", "program": "our DFT code", "energy_above_hull_meV_per_atom": 25, "magnetic_order": "none"}, "notes_on_the_results": {"notes": ["Within 1.5 eV of the Fermi level the density of states, per eV and atom and averaged over about 0.1 eV, is highest (0.41) at −0.95 eV. Within 1.5 eV of the Fermi level it is lowest (0.17) at −1.45 eV.", "The rest of the states lies in shells that aren't named, such as most elements' outer s, or in no orbital, as between the atoms. At the Fermi level it is so large that the named shells are a poor description. Most metals' empty p shells aren't projected on, so their neighbours' counts and shares take in part of that weight.", "The remaining notes are on the crystal's structure and ground state.", "Another structure of this formula, one from Alexandria in space group P4/mmm, lies 10 meV per atom below the crystal."]}, "run_times": {"this_property": ["Our DFT code, r²SCAN single point with density of states (4 atoms, 10×10×10 k-mesh, 19×19×19 k-mesh for the density of states): 13 s on 4 vCPUs (Intel Xeon)."]}}